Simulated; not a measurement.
{"formula": "SnF3", "space_group": "C2/c", "property": "spin–orbit splittings at the band edges", "method": {"name": "r²SCAN with spin–orbit coupling", "program": "dft", "known_error": "In our tests on 11 semiconductors with no atom heavier than tellurium, r²SCAN's split-off energies were typically 5% under the measured ones (in Carrier and Wei, arXiv:cond-mat/0403409), while its gaps are usually too narrow, and its spin splittings have had only one test against measurement (Sakano et al., arXiv:1205.3005)."}, "notes": ["The bands, and so the gap, were made self-consistent with spin–orbit coupling, with no atom moved.", "The crystal has an inversion, which with time reversal keeps every level twofold, so no band's spins are split.", "Coordinates of k are in the reciprocal axes of the conventional cell.", "The remaining notes are on the crystal's structure and ground state.", "The gap of a halide in r²SCAN is typically 25 to 35% too narrow, by our tests."], "values": {"r²SCAN_gap_without_the_coupling_eV": 4.13, "r²SCAN_gap_with_the_coupling_eV": 4.12, "valence_top_at": "near k = (1, 0.17, 0)", "conduction_bottom_at": "zone-boundary point k = (1, 0, 0)", "valence_spin_splitting_meV": 0, "valence_spin_splitting_coefficient_α_eV_Å": 0, "conduction_spin_splitting_meV": 0, "conduction_spin_splitting_coefficient_α_eV_Å": 0}, "structure": {"cell": {"a": 10.031, "b": 5.087, "c": 10.142, "beta": 103.63}, "sites": [["Sn", "4c", 0.25, 0.25, 0], ["Sn", "4e", 0, 0.2386, 0.25], ["F", "8f", 0.0885, 0.4227, 0.8747], ["F", "8f", 0.14, 0.0665, 0.4917], ["F", "8f", 0.1833, 0.3703, 0.1594]], "relaxed_in": "r²SCAN", "starting_structure": "a guess, made by putting other elements into another crystal's structure, and relaxing or resizing it with learned potentials"}, "ground_state": {"method": "r²SCAN", "program": "dft", "energy_above_hull_meV_per_atom": 0, "magnetic_order": "none"}, "notes_on_the_results": {"notes": ["Without the coupling, neither edge is a threefold level that lies clear of the other bands, so no split-off energy is given."]}, "run_times": {"this_property": ["r²SCAN+SOC single point with band energies (16 atoms, 48 k-points, with a search for the band edges over many further k-points): 18 s on 16 vCPUs (AMD EPYC)."]}}